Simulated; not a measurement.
{"formula": "La2Ga3Al", "space_group": "Fmmm", "property": "electric field gradients and quadrupole couplings", "method": {"name": "r²SCAN", "program": "dft", "known_error": "In our tests on 74 crystals, 83 quadrupole couplings of various elements lay typically 10% from the measured ones, and within 25% four times in five, though small ones can be far off."}, "notes": ["The gradients are for atoms at rest. Vzz is the tensor's principal value of largest size. A coupling is the size of eQVzz/h, for the isotope's tabulated quadrupole moment Q (Stone, IAEA, INDC(NDS)-0833, 2021). A site's number counts its element's sites in the structure's order."], "caution": "Some of these results are doubtful; see the notes after them.", "structure": {"cell": {"a": 8.657, "b": 8.998, "c": 14.984}, "sites": [["La", "8f", 0.25, 0.25, 0.25], ["La", "8h", 0, 0.2465, 0], ["Ga", "8i", 0, 0, 0.1662], ["Ga", "16n", 0.2502, 0, 0.417], ["Al", "8i", 0, 0, 0.3337]], "relaxed_in": "r²SCAN", "starting_structure": "a calculated one from the Alexandria database"}, "values": {"sites": {"La1": {"Vzz_1e21_V_per_m2": 3.77, "asymmetry": 0.23, "isotope": "139La", "quadrupole_coupling_size_MHz": 18.8, "highest_NQR_line_MHz": 4.0}, "La2": {"Vzz_1e21_V_per_m2": 3.21, "asymmetry": 0.34, "isotope": "139La", "quadrupole_coupling_size_MHz": 16.0, "highest_NQR_line_MHz": 3.38}, "Ga1": {"Vzz_1e21_V_per_m2": -1.25, "asymmetry": 0.52, "isotope": "69Ga", "quadrupole_coupling_size_MHz": 5.19, "highest_NQR_line_MHz": 2.71}, "Ga2": {"Vzz_1e21_V_per_m2": -1.38, "asymmetry": 0.34, "isotope": "69Ga", "quadrupole_coupling_size_MHz": 5.71, "highest_NQR_line_MHz": 2.91}, "Al": {"Vzz_1e21_V_per_m2": 0.29, "asymmetry": 0.37, "Vzz_axis": "along b", "isotope": "27Al", "quadrupole_coupling_size_MHz": 1.02, "highest_NQR_line_MHz": 0.297}}}, "ground_state": {"method": "r²SCAN", "program": "dft", "energy_above_hull_meV_per_atom": 2, "magnetic_order": "none"}, "notes_on_the_results": {"notes": ["At Al, a coarser mesh of k-points changes the gradient by 13%.", "By Löwdin's projections, Al's p orbital along the axis of Vzz holds 0.83 electrons, and the two across it 0.73 each on average. These counts move charge from anions to cations, so they compare only between sites with like neighbours, and to about 0.03 electron. In our tests an imbalance of under 0.2 electron followed the gradient poorly.", "At La1, La2, Ga1 and Ga2, a coarser mesh of k-points may change the gradient by up to a quarter, or by 0.04 × 10²¹ V/m² where it is small."]}, "run_times": {"this_property": ["r²SCAN single point with electric field gradients, 2 runs (12 atoms): 12 s (360 k-points) and 21 s (600 k-points) on 16 vCPUs (AMD EPYC).", "r²SCAN single point (12 atoms, 360 k-points): 19 s on 16 vCPUs (AMD EPYC).", "Together these used 14 vCPU-minutes."]}}